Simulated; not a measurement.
{"formula": "SrMgAgGe2", "space_group": "I-4m2", "property": "Bader charges", "method": {"name": "r²SCAN, with Bader's analysis of the density", "program": "our DFT code", "known_error": "In our tests on over 100 crystals, our DFT code's and VASP's mean charges of an element differed by 0.01 e in the median, and by about 0.3 e at most, in perchlorates, where our DFT code's match a calculation with all the electrons."}, "notes": ["A Bader charge is not an oxidation state: in a salt it's usually smaller, and in an alloy it also counts how the atoms share the space.", "Our own script averages the atoms' charges, and gives any maximum of the density on a bond between two like atoms of a non-metal or metalloid to those atoms.", "Electrons between the atoms, as in an electride, count as an atom's unless the density has a maximum there."], "structure": {"cell": {"a": 4.417, "c": 11.339}, "sites": [["Sr", "2a", 0, 0, 0], ["Mg", "2c", 0, 0.5, 0.25], ["Ag", "2d", 0, 0.5, 0.75], ["Ge", "4e", 0, 0, 0.3902]], "relaxed_in": "r²SCAN", "starting_structure": "a calculated one from the Open Quantum Materials Database"}, "values": {"mean_charges_e": {"Sr": 1.39, "Mg": 1.54, "Ag": -0.52, "Ge": -1.2}, "mean_basin_volumes_Å3": {"Sr": 19.5, "Mg": 6.9, "Ag": 24.7, "Ge": 29.7}}, "ground_state": {"method": "r²SCAN", "program": "our DFT code", "energy_above_hull_meV_per_atom": 0, "magnetic_order": "none"}, "run_times": {"this_property": ["Our DFT code, r²SCAN single point with Bader charges (5 atoms, 864 k-points): 21 s on 4 vCPUs (AMD EPYC)."]}}